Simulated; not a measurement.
{"formula": "CoPd6Cu3", "space_group": "P2_1/m", "property": "Bader charges", "method": {"name": "r²SCAN, with Bader's analysis of the density", "program": "our DFT code", "known_error": "In our tests on over 100 crystals, our DFT code's and VASP's mean charges of an element differed by 0.01 e in the median, and by about 0.3 e at most, in perchlorates, where our DFT code's match a calculation with all the electrons."}, "notes": ["Sites are numbered by element in the order of the structure's list, and are given only where an element's atoms differ by 0.05 e or more.", "A Bader charge is not an oxidation state: in a salt it's usually smaller, and in an alloy it also counts how the atoms share the space.", "Our own script averages the atoms' charges, and gives any maximum of the density on a bond between two like atoms of a non-metal or metalloid to those atoms.", "Electrons between the atoms, as in an electride, count as an atom's unless the density has a maximum there.", "The remaining notes are on the crystal's structure and ground state.", "r²SCAN puts the magnetic metals Cr, Fe and Co too low in energy beside many of their compounds, so one that has been made can seem unstable, most of all where that element is among its competing phases.", "r²SCAN can give a metal moments that are too large, or that the real one lacks, and can choose the wrong order."], "caution": "The crystal's structure or ground state is in some doubt; see the notes after the results.", "structure": {"cell": {"a": 7.133, "b": 4.398, "c": 9.389, "beta": 111.54}, "sites": [["Co", "2e", 0.1115, 0.25, 0.0732], ["Pd", "2e", 0.1069, 0.25, 0.5734], ["Pd", "2e", 0.292, 0.25, 0.3654], ["Pd", "2e", 0.5049, 0.25, 0.1672], ["Pd", "2e", 0.5118, 0.25, 0.6702], ["Pd", "2e", 0.7258, 0.25, 0.9836], ["Pd", "2e", 0.9295, 0.25, 0.7832], ["Cu", "2e", 0.3162, 0.25, 0.8693], ["Cu", "2e", 0.7034, 0.25, 0.4698], ["Cu", "2e", 0.8989, 0.25, 0.2756]], "relaxed_in": "r²SCAN", "starting_structure": "a calculated one from the Alexandria database"}, "values": {"mean_charges_e": {"Co": 0.54, "Pd": -0.22, "Cu": 0.25}, "charges_of_unlike_sites_e": {"Pd1": -0.21, "Pd2": -0.19, "Pd3": -0.22, "Pd4": -0.12, "Pd5": -0.29, "Pd6": -0.27}, "mean_basin_volumes_Å3": {"Co": 10.8, "Pd": 15.5, "Cu": 11.2}}, "ground_state": {"method": "r²SCAN", "program": "our DFT code", "energy_above_hull_meV_per_atom": 32, "magnetic_order": "antiferromagnetic", "kind_of_order_is_decided_in_this_method": false}, "notes_on_the_results": {"notes": ["The remaining notes are on the crystal's structure and ground state.", "The magnetic order is undecided, since the lowest states are too close to rank with confidence."]}, "run_times": {"this_property": ["Our DFT code, r²SCAN single point with Bader charges (40 atoms, 168 k-points, spin-polarised): 20 min on 16 vCPUs (Intel Xeon)."]}}